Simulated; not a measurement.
{"formula": "Ni5Zn", "space_group": "P-62m", "property": "orbital make-up of the electronic states", "method": {"name": "r²SCAN, with Löwdin's projections of the states", "program": "our DFT code", "known_error": "In our tests on 61 crystals, our DFT code and VASP agreed within 0.05 eV on a centre and 1 point on a share nine times in ten, but another choice of orbitals often changes a share by 10 to 60% of itself, and typically moves a centre by 0.1 eV, or by 0.3 for an early metal's d and 0.7 for a metal's p."}, "notes": ["Our DFT code projects the states on free atoms' orbitals, made orthogonal by Löwdin's method, and our own script averages over energy, so counts and shares are approximate.", "A shell's centre is the mean energy of the middle 80% of its filled states, over all its element's atoms, and its marks are the means around their 10% and 90% points. Its count includes its share of the bonds, so a formally empty shell has one too.", "In our tests against measurement (in arXiv:1505.05245 and arXiv:2007.11150), r²SCAN put the d states of Zn and Cd 1.6 to 3.2 eV too high.", "Energies are from the Fermi level, and states are counted down to −12 eV, or −17 for Zn 3d. A shell may have gaps between its marks, so its centre is a mean and needn't be a level. Weight in a distant band can pull a mark far out, and the centre too.", "Densities of states are of both spins, and are converged to about 5%, except beside narrow peaks and in dips. Those at the Fermi level are averaged over about 0.1 eV, so beside a steep edge they take in its tail.", "The rest of the states lies in shells that aren't named, such as most elements' outer s, or in no orbital, as between the atoms. Most metals' empty p shells aren't projected on, so their neighbours' counts and shares take in part of that weight.", "The remaining notes are on the crystal's structure and ground state.", "r²SCAN can give a metal moments that are too large, or that the real one lacks, and can choose the wrong order."], "caution": "The crystal's structure or ground state is in some doubt; see the notes after the results.", "structure": {"cell": {"a": 4.302, "c": 4.061}, "sites": [["Ni", "2c", "1/3", "2/3", 0], ["Ni", "3g", 0.3421, 0, 0.5], ["Zn", "1a", 0, 0, 0]], "relaxed_in": "r²SCAN", "starting_structure": "a calculated one from the Alexandria database"}, "values": {"filled_shells": {"Ni 3d": {"electrons_per_atom": 8.9, "centre_eV": -2.07, "lower_mark_eV": -3.9, "upper_mark_eV": -0.6}, "Zn 3d": {"electrons_per_atom": 10.0, "centre_eV": -7.37, "lower_mark_eV": -7.5, "upper_mark_eV": -6.7}}, "states_at_the_fermi_level_per_eV_per_atom": 1.34, "mean_states_per_eV_per_atom_in_ranges_from_the_fermi_level": {"−1.5 to 0 eV": 1.93, "−0.3 to 0 eV": 1.38, "0 to 0.3 eV": 1.19, "0 to 1.5 eV": 0.55}, "shares_at_the_fermi_level_percent": {"Ni 3d": 92, "the rest": 8}, "states_at_the_fermi_level_per_eV_per_atom_of_its_element": {"Ni 3d": 1.47, "Zn 3d": 0.021}}, "ground_state": {"method": "r²SCAN", "program": "our DFT code", "energy_above_hull_meV_per_atom": 52, "magnetic_order": "ferromagnetic"}, "notes_on_the_results": {"notes": ["Within 1.5 eV of the Fermi level the density of states, per eV and atom and averaged over about 0.1 eV, is highest (2.68) at −1.25 eV. Within 1.5 eV of the Fermi level it is lowest (0.29) at the upper end of that range.", "The remaining notes are on the crystal's structure and ground state.", "Another structure of this formula, one from Alexandria in space group Cmmm, lies 35 meV per atom below the crystal."]}, "run_times": {"this_property": ["Our DFT code, r²SCAN single point with density of states (6 atoms, 900 k-points, 5,184-point k-mesh for the density of states, spin-polarised): 16 s on 16 vCPUs (AMD EPYC)."]}}